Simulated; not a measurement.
{"formula": "Ti6CoNi2", "space_group": "Amm2", "property": "optical response and colour of a metal", "method": {"name": "r²SCAN", "program": "dft", "known_error": "In our tests on 21 metals, its reflectance near 633 nm missed the measured one by 4 percentage points in the median, but by 19 to 28 in copper, TiN and AuAl₂, and in an earlier test by 38 in VN."}, "notes": ["The spectrum is that of independent particles, without local fields or spin–orbit coupling. The free electrons' damping isn't calculated, but taken as 0.1 eV. The transitions between bands are smeared by 0.1 eV, and their lifetimes, which would smooth peaks and dips, are left out.", "A reflectance is a flat surface's at normal incidence, and the colour is that of its mirror reflection in daylight. They and ε are means over polarisations. The film is free-standing and has that mean ε, and the sunlight is AM1.5G. The sphere is far smaller than the wavelength, and a value for a range is a mean over photon energy. The dip is the lowest clear local minimum from 390 to 750 nm, and its place is only rough.", "The lowest plasmon is taken as the first energy at which ε₁ rises through zero with an ε₂ under 2, or under 5 if that zero is sharp. The strongest peak of energy loss can lie far higher. Over 8 eV ε₁ often grazes zero, so the plasmon can be many eV wide, and another zero could have counted. Its energy hasn't been tested against measurement.", "The remaining notes are on the crystal's structure and ground state.", "r²SCAN puts the magnetic metals Cr, Fe and Co too low in energy beside many of their compounds, so one that has been made can seem unstable, most of all where that element is among its competing phases."], "values": {"unscreened_plasma_energy_of_free_electrons_eV": 2.23, "least_unscreened_plasma_energy_over_polarisations_eV": 2.02, "polarisation_of_plasmon_and_onset": "along c", "lowest_plasmon_eV": 15.39, "interband_onset_eV": null, "reflectance_percent": {"450 nm": 55, "550 nm": 52, "633 nm": 52, "650 nm": 51}, "permittivity_at_633_nm": {"ε1": 8.4, "ε2": 23}, "dip_in_reflectance": {"wavelength_nm": 670, "reflectance_percent": 51}, "interband_ε2": {"0.5 eV": 49, "0.75 eV": 45, "1 eV": 43, "1.25 eV": 36, "1.5 eV": 28, "2 eV": 23, "3 eV": 24, "5 eV": 7.7}, "colour_CIELAB": {"L*": 77, "a*": 1, "b*": -2, "C*": 3}, "sunlight_absorbed_by_an_opaque_piece_percent": 43, "daylight_through_a_10_nm_film_percent": 19, "width_of_hyperbolic_range_eV": 0.0, "absorption_of_a_small_sphere_in_water_um2_per_um3": {"400 to 700 nm": 9.8, "700 to 1350 nm": 4.3}, "mean_interband_ε2_from_800_to_2500_nm": 40}, "structure": {"cell": {"a": 4.054, "b": 11.648, "c": 5.737}, "sites": [["Ti", "2a", 0, 0, 0], ["Ti", "2b", 0.5, 0, 0.33], ["Ti", "4d", 0, 0.1926, 0.395], ["Ti", "4e", 0.5, 0.1277, 0.7523], ["Co", "2a", 0, 0, 0.57], ["Ni", "4e", 0.5, 0.1783, 0.1375]], "relaxed_in": "r²SCAN", "starting_structure": "a calculated one from the Alexandria database"}, "ground_state": {"method": "r²SCAN", "program": "dft", "energy_above_hull_meV_per_atom": 83, "magnetic_order": "none"}, "notes_on_the_results": {"notes": ["The free electrons' plasma energy is 2.23 eV (2.0 along a, 2.3 along b and 2.4 along c). The plasmon is given for light polarised along c, where the crystal conducts best. That polarisation's ε₁ first rises through zero at 0.41 eV, but with an ε₂ of 66 that is too damped to count as a plasmon. The lowest zero that is sharp, or has little loss, is the plasmon at 15.39 eV.", "For light polarised along c, the ε₂ of the transitions between bands is already over 1 at 0.3 eV, the lowest energy that is looked at, so no onset is given. A clear window, in which it stays under 1 just above the plasmon, is looked for only where the plasmon lies under 5 eV.", "At 633 nm, depending on the polarisation, it reflects 51% along a, 54% along b and 51% along c, a contrast of 3 points.", "The absorption of a small sphere of it in water has no strong, clear peak between 0.5 and 5 eV, but rises to 68 μm² per μm³ by 5 eV. The sphere's plasmon needs ε₁ near −3.5 and a small ε₂.", "From 1.49 eV to 1.64 eV, ε₁ is negative for one polarisation and positive for another, and that is the widest of several such stretches. But to count as hyperbolic it has to be larger in size than ε₂ in both, and no such range is 0.05 eV wide. Within that stretch it comes nearest at 1.56 eV, where ε is 6.0 + 24i along a, 5.1 + 27i along b and −1.1 + 28i along c."]}, "run_times": {"this_property": ["r²SCAN single point with independent-particle optics (9 atoms, 432 k-points, 216-point k-mesh for the optics, 151 bands, k·p interpolation between the k-points): 2.3 min on 4 vCPUs (Intel Xeon)."]}}